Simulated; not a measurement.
{"formula": "C15H10Cl2O", "space_group": "P-1", "property": "orbital make-up of the electronic states", "method": {"name": "r²SCAN+rVV10, with Löwdin's projections of the states", "program": "our DFT code", "known_error": "In our tests on 61 crystals, our DFT code and VASP agreed within 0.05 eV on a centre and 1 point on a share nine times in ten, but another choice of orbitals often changes a share by 10 to 60% of itself, and typically moves a centre by 0.1 eV, or by 0.3 for an early metal's d and 0.7 for a metal's p."}, "notes": ["Our DFT code projects the states on free atoms' orbitals, made orthogonal by Löwdin's method, and our own script averages over energy, so counts and shares are approximate.", "A shell's centre is the mean energy of the middle 80% of its filled states, over all its element's atoms, and its marks are the means around their 10% and 90% points. Its count includes its share of the bonds, so a formally empty shell has one too.", "What a shell has below the lowest energy that is counted, as in the 2s bands of N, O and F, is left out, so its count can be short.", "Energies are from the valence-band top, and states are counted down to −12 eV. A shell may have gaps between its marks, so its centre is a mean and needn't be a level. Weight in a distant band can pull a mark far out, and the centre too.", "The shares of the highest filled and the lowest empty state are means over any states that are degenerate with them. Those within 0.3 eV can differ, since a flatter band nearby can outweigh that state.", "The rest of the states lies in shells that aren't named, such as most elements' outer s, or in no orbital, as between the atoms.", "The remaining notes are on the crystal's structure and ground state.", "In a crystal of molecules, the gap in r²SCAN+rVV10 was typically 35 to 45% narrower than by G₀W₀ in our tests."], "structure": {"cell": {"a": 5.83, "b": 7.149, "c": 14.552, "alpha": 102, "beta": 95.1, "gamma": 93.11}, "sites": [["C", "2i", -0.0008, 0.206, 0.4623], ["C", "2i", 0.0163, 0.0714, 0.2918], ["C", "2i", 0.0684, 0.6373, 0.3773], ["C", "2i", 0.0838, 0.0309, 0.7951], ["C", "2i", 0.1025, 0.519, 0.2084], ["C", "2i", 0.114, 0.903, 0.6309], ["C", "2i", 0.152, 0.7069, 0.4679], ["C", "2i", 0.1977, 0.5436, 0.3025], ["C", "2i", 0.2217, 0.4368, 0.1338], ["C", "2i", 0.3099, 0.1116, 0.8071], ["C", "2i", 0.3416, 0.9827, 0.642], ["C", "2i", 0.4161, 0.477, 0.3202], ["C", "2i", 0.4365, 0.0878, 0.7297], ["C", "2i", 0.4381, 0.3744, 0.1539], ["C", "2i", 0.465, 0.6089, 0.7535], ["H", "2i", 0.0666, 0.4318, 0.8063], ["H", "2i", 0.1118, 0.3432, 0.6426], ["H", "2i", 0.1476, 0.4189, 0.0614], ["H", "2i", 0.1921, 0.134, 0.3009], ["H", "2i", 0.3332, 0.7016, 0.491], ["H", "2i", 0.2988, 0.664, 0.7401], ["H", "2i", 0.3849, 0.1904, 0.8759], ["H", "2i", 0.3884, 0.8485, 0.2614], ["H", "2i", 0.445, 0.9654, 0.583], ["H", "2i", 0.4928, 0.4909, 0.3922], ["O", "2i", 0.2112, 0.222, 0.4779], ["Cl", "2i", 0.0729, 0.9393, 0.1074], ["Cl", "2i", 0.4094, 0.7295, 0.9381]], "relaxed_in": "r²SCAN+rVV10", "starting_structure": "a measured one from the Crystallography Open Database"}, "values": {"filled_shells": {"C 2p": {"electrons_per_atom": 2.8, "centre_eV": -4.73, "lower_mark_eV": -9.4, "upper_mark_eV": -0.9}, "H 1s": {"electrons_per_atom": 0.7, "centre_eV": -5.7, "lower_mark_eV": -9.7, "upper_mark_eV": -3.1}, "O 2p": {"electrons_per_atom": 4.6, "centre_eV": -2.93, "lower_mark_eV": -6.3, "upper_mark_eV": -0.3}, "Cl 3p": {"electrons_per_atom": 5.1, "centre_eV": -3.11, "lower_mark_eV": -6.4, "upper_mark_eV": -1.3}}, "shares_within_0.3_eV_of_the_valence_band_top_percent": {"C 2p": 72, "O 2p": 16, "Cl 3p": 11, "the rest": 1}, "shares_within_0.3_eV_of_the_conduction_band_bottom_percent": {"C 2p": 79, "O 2p": 16, "Cl 3p": 1, "the rest": 4}, "shares_of_the_highest_filled_state_percent": {"C 2p": 81, "Cl 3p": 12, "O 2p": 6, "the rest": 1}, "shares_of_the_lowest_empty_state_percent": {"C 2p": 78, "O 2p": 17, "Cl 3p": 1, "the rest": 4}}, "ground_state": {"method": "r²SCAN+rVV10", "program": "our DFT code", "energy_above_hull_meV_per_atom": 218, "magnetic_order": "none"}, "run_times": {"this_property": ["Our DFT code, r²SCAN+rVV10 single point with density of states (56 atoms, 60 k-points, 320-point k-mesh for the density of states): 3.6 min on 16 vCPUs (Intel Xeon)."]}}